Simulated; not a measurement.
{"formula": "Cd2SnAs4", "space_group": "Pnma", "property": "surface energy and band edges", "of": {"face": "(1 0 1)", "termination": "Cd2As, with As at 0.46 Å beneath it as cut"}, "method": {"name": "r²SCAN+rVV10 on a slab, with HSE06 for the band edges that are marked so", "program": "dft", "known_error": "In our tests on ten faces, ionisation energies were on average 0.4 eV off in HSE06 and 0.8 in r²SCAN, and up to 1.1 and 1.7 too low (MgO), and seven faces' affinities 0.3 and 0.4 eV off on average, and up to 0.9 and 1.2; the surface energy is untested."}, "notes": ["The cut breaks 10.5 Cd–As (2.69 to 2.73 Å) bonds per nm², for the two new faces together.", "The slab is bare and stoichiometric. A learned potential (PET-OMat) chose its cut and starting positions, from which r²SCAN+rVV10 relaxed it, with its middle held. A reconstruction may have been missed.", "The values leave out spin–orbit coupling."], "caution": "Some of these results are doubtful; see the notes after them.", "values": {"surface_energy_J_per_m2": 0.61, "ionisation_energy_eV": 4.57, "electron_affinity_eV": 4.12, "ionisation_energy_hse06_eV": 4.66, "electron_affinity_hse06_eV": 3.93, "gap_at_face_eV": 0.44, "tensile_surface_stress_averaged_over_directions_N_per_m": 0.2, "outer_atoms_move_out_from_slab_middle_A": {"As": 0.11, "Cd": -1.01}}, "structure": {"cell": {"a": 7.297, "b": 7.704, "c": 12.842}, "sites": [["Cd", "8d", 0.086, 0.0305, 0.1279], ["Sn", "4c", 0.4211, 0.25, 0.9152], ["As", "4c", 0.0731, 0.25, 0.961], ["As", "4c", 0.1136, 0.25, 0.4092], ["As", "8d", 0.0575, 0.523, 0.681]], "relaxed_in": "r²SCAN+rVV10", "starting_structure": "a guess, made by putting other elements into another crystal's structure, and relaxing or resizing it with learned potentials", "slab": {"atoms": 84, "thickness_A": 19.0, "surface_cell": {"a": 7.7, "b": 14.77, "gamma": 90.0}}}, "ground_state": {"method": "r²SCAN+rVV10", "program": "dft", "energy_above_hull_meV_per_atom": 15, "magnetic_order": "none"}, "notes_on_the_results": {"notes": ["Relaxing moves Cd atoms by up to 1.2 Å, so the values are of a face that has rearranged, and may no longer end as it was cut.", "The remaining notes are on the crystal's structure and ground state.", "In r²SCAN+rVV10, a gap as narrow as this crystal's is often half the real one, or less."]}, "run_times": {"this_property": ["The learned potential PET-OMat, first guess at the structure, which DFT may not use (28 atoms): 10 s on 4 vCPUs (AMD EPYC).", "The learned potential PET-OMat, screening and relaxations of candidate slabs, 3 runs (at most 128 atoms): from 93 s (1 face) to 7.4 min (12 faces) on 16 vCPUs, summing to 11 min.", "r²SCAN+rVV10 relaxation in a fixed cell, 7 runs (cell with vacuum): from 44 s (28 atoms, 12 k-points, 5 steps) to 2.7 min (84 atoms, 15 k-points, 4 steps) on 16 vCPUs (AMD EPYC), summing to 12 min.", "r²SCAN+rVV10 single point, 12 runs: from 15 s (28 atoms, 48 k-points) to 2.5 min (84 atoms, 40 k-points, cell with vacuum) on 16 vCPUs, summing to 11 min.", "r²SCAN+rVV10 single point (28 atoms, 9 k-points, cell with vacuum): 25 s on 4 vCPUs (AMD EPYC).", "r²SCAN+rVV10 single point with band energies, 5 runs: from 12 s (28 atoms, 24 k-points, bands at 1 k-point) to 6.8 min (84 atoms, 40 k-points, bands at 14 k-points, cell with vacuum) on 16 vCPUs (AMD EPYC), summing to 12 min.", "HSE06 single point with band energies (28 atoms, 18 k-points, bands at 6 k-points): 54 s on 32 vCPUs (AMD EPYC).", "HSE06 single point, 3 runs (cell with vacuum): from 1.7 min (28 atoms, 9 k-points) to 13 min (56 atoms, 6 k-points) on 16 vCPUs (AMD EPYC), summing to 23 min.", "Together these used 19 vCPU-hours.", "These runs were for 3 cuts of its faces together."]}}